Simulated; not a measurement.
{"material": "amorphous Ge₂₇Se₅₆Te₁₇", "nominal_atomic_percent": {"Ge": 27.0, "Se": 56.0, "Te": 17.0}, "how_its_cells_were_made": "A learned potential (a NEP) cooled 6 melts of about 100 atoms (starting temperature 1200 K) at 0.7 K/ps, under 0.3 GPa, and another, PET-MAD, annealed them. VASP, in r²SCAN+rVV10 without spin, then relaxed each glass's atoms and volume at 0 K. The melts were cooled under a load, which was chosen to bring six trial glasses near their measured densities. So fast a quench leaves more disorder than a real glass has, and the composition may really crystallise or unmix.", "cell": "Number 4 of 6. One cell's values scatter about the glass's.", "atoms_in_the_cell": {"Ge": 27, "Se": 56, "Te": 17}, "structure": {"method": "A learned potential's quench, last relaxed in r²SCAN+rVV10 by our DFT code.", "cubic_cell_side_angstrom": 14.832, "positions_angstrom": {"Ge": [[14.35, 13.94, 5.88], [3.95, 0.2, 0.27], [5.43, 5.68, 13.21], [7.73, 3.43, 11.51], [11.09, 7.29, 3.35], [11.56, 14.56, 13.47], [3.93, 8.81, 7.68], [11.8, 13.49, 4.1], [13.75, 2.4, 14.65], [0.82, 8.91, 14.2], [3.25, 0.8, 9.29], [10.34, 2.94, 6.83], [4.42, 8.61, 14.7], [13.21, 8.56, 11.31], [7.34, 14.31, 2.09], [4.23, 3.98, 10.48], [8.47, 14.63, 5.53], [11.59, 2.98, 11.71], [3.72, 3.54, 6.87], [6.95, 9.56, 8.08], [0.66, 13.95, 9.68], [13.93, 11.89, 12.75], [10.14, 8.14, 6.63], [9.86, 9.27, 9.99], [5.1, 11.87, 0.97], [4.46, 6.2, 4.69], [8.63, 1.36, 8.76]], "Se": [[4.55, 6.31, 0.49], [11.58, 12.23, 13.01], [11.0, 12.78, 1.92], [12.02, 9.76, 6.87], [5.09, 10.88, 7.4], [14.46, 10.55, 10.91], [3.35, 13.87, 13.13], [0.08, 11.12, 14.81], [0.09, 13.94, 12.01], [13.95, 13.04, 8.1], [10.96, 1.17, 8.26], [1.28, 7.61, 1.33], [3.63, 13.43, 2.01], [11.86, 10.61, 1.99], [3.33, 5.27, 12.2], [5.8, 7.48, 8.23], [13.22, 0.13, 0.31], [6.49, 7.52, 12.09], [9.33, 0.29, 14.0], [10.94, 8.74, 12.05], [5.59, 4.45, 5.84], [14.03, 7.47, 13.25], [6.45, 14.41, 4.29], [8.37, 9.78, 6.26], [14.31, 3.53, 1.86], [2.29, 9.29, 9.3], [10.07, 9.41, 3.09], [11.81, 0.68, 11.28], [6.76, 3.73, 13.66], [6.08, 7.34, 3.46], [2.93, 4.96, 3.2], [13.68, 12.09, 4.54], [6.65, 8.99, 13.94], [9.83, 4.46, 11.1], [13.76, 7.33, 9.3], [2.84, 8.99, 12.94], [2.78, 4.68, 8.72], [0.98, 1.45, 9.34], [11.88, 4.74, 6.8], [12.87, 0.71, 4.91], [9.67, 7.25, 8.81], [8.24, 3.49, 7.8], [7.88, 1.11, 10.99], [2.95, 13.28, 9.34], [4.21, 1.74, 11.24], [4.11, 9.89, 1.82], [7.68, 10.25, 10.27], [10.08, 12.88, 5.62], [1.84, 14.51, 5.87], [6.42, 4.78, 10.03], [6.2, 0.9, 0.55], [11.33, 6.07, 1.33], [11.79, 3.54, 13.99], [4.54, 1.4, 7.36], [7.5, 14.41, 7.7], [7.41, 11.97, 1.62]], "Te": [[9.27, 2.11, 4.59], [9.59, 0.85, 1.71], [2.62, 7.67, 5.72], [13.74, 3.55, 8.06], [1.66, 3.72, 5.01], [11.95, 3.99, 2.65], [14.77, 9.01, 3.0], [2.05, 1.14, 3.85], [13.55, 4.36, 10.69], [7.49, 5.41, 2.61], [13.41, 7.28, 4.59], [0.04, 9.18, 7.97], [2.71, 2.5, 0.47], [9.28, 6.08, 4.81], [1.01, 2.67, 13.14], [11.1, 11.16, 8.76], [5.28, 12.23, 13.23]]}}, "density": {"method": "The volume that VASP's r²SCAN+rVV10 gave after the learned potential's quench.", "known_error": "It was about 4% under the measured density in 32 chalcogenide glasses and films.", "g_per_cm3": 4.35}, "thermal_conductivity": {"method": "Calculated by the harmonic theory of Allen and Feldman, in r²SCAN+rVV10 without spin, by our plane-wave PAW DFT code. That relaxed the cell's atoms again at its volume, to 0.003 eV/Å, and found its force constants by perturbation theory, at 300 eV and Γ. They were interpolated to 4×4×4 wavevectors, with the long-ranged forces of the Born charges. A mode's diffusivity sums its couplings to the others by the heat flux, and we gave that sum's delta function a Gaussian's standard deviation of 0.36 meV, which is four spacings of the lower half of the modes. The modes have Bose–Einstein statistics, and the structure is frozen at every temperature. Anharmonicity, the long free paths of sound waves, any electrons' heat and a film's interfaces are left out.", "known_error": "It usually reads low, and it failed its check on changes. For about 35 chalcogenide glasses and films at room temperature, it gave a median of about 0.75 of the measured value, and 0.6 to 1.15 for eight in ten. Most bulk selenides read about 0.7, as did Ge₂Sb₂Te₅, the best-measured film, while one laboratory's films and two Te-rich glasses mostly read high. It followed the changes among bulk Ge–Ga–Se glasses, but among like tellurides it did worse than assuming none. Other temperatures are unchecked, and many such glasses soften or crystallise below 600 K.", "at_300_k_w_per_m_k": 0.136, "along_x_y_and_z_at_300_k_w_per_m_k": [0.147, 0.121, 0.14], "by_temperature_w_per_m_k": {"100 K": 0.122, "150 K": 0.13, "200 K": 0.133, "250 K": 0.135, "300 K": 0.136, "400 K": 0.137, "500 K": 0.138, "600 K": 0.138}}, "dielectric_response": {"method": "Perturbation theory in r²SCAN+rVV10 by our DFT code, on one shifted k-point, with the ions' part from the harmonic modes at Γ. One soft mode can dominate that part in a cell.", "known_error": "These weren't checked against measurements, and defect levels in a quenched cell's gap can inflate them. In 99 chalcogenide cells the electronic constant was a median 6% above that of a method in VASP, and the static one 9%. In this cell, the program warned that the k-points may be too few for this response.", "electronic_dielectric_constant": 7.41, "static_dielectric_constant": 10.7, "mean_born_charges_e": {"Ge": 2.41, "Se": -1.15, "Te": -0.02}}, "run_times": ["r²SCAN+rVV10 relaxation, perturbation theory with a field and Allen–Feldman sums in our DFT code (100 atoms): 2,687 s on 16 vCPUs (AMD EPYC)."]}